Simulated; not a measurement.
{"guest": "H", "face": "Ir(211)", "about": "H on the face and between the atoms under it. That bears on whether it gathers at the face of a growing film of Ir, or is buried in it. The face was cut from the crystal with a = 3.86 Å. It has (111) terraces three atoms wide, between (100) steps.", "coverage": "11 H atoms in the cell, or 15.1 on each nm². One goes under the face while the others stay on their sites.", "method": "Plane-wave PAW DFT in VASP 6.6.1, with its usual datasets at 450 eV. rev-vdW-DF2 made the structures, from the proposals of the learned potential PET-MAD. RPBE, BEEF-vdW and r²SCAN+rVV10 are single points on those, with all lengths scaled to each one's own lattice. The face is an ideal one, in a small cell with no other defect, and energies are electronic unless they say otherwise. The slab is Ir56, 10.1 Å thick with its lowest 16 atoms held, in a cell of 0.73 nm² by 23.7 Å. Its k-mesh is 3×3 for structures and 4×4 shifted for energies, which are extrapolated from a Gaussian smearing of 0.2 eV, and have a dipole correction. The slab's runs have no spin, and each state was tested for a magnet from one start in rev-vdW-DF2. Against rev-vdW-DF2's, lengths are +0.7% in RPBE, +0.6% in BEEF-vdW, -0.4% in r²SCAN+rVV10. A depth is measured from the surface that a ball of radius 4 Å traces as it rolls over the film's nuclei. An atom is on the face where that is negative, shallow down to 2.15 Å, and deep from there to 4.3 Å.", "search": "PET-MAD relaxed 64 layers on the lone atom's sites, and DFT 3 of them. The layer is the lowest whose atoms all stay apart and on the face. The atom that goes under is PET-MAD's most weakly bound, among those whose removal moves no other by over 0.9 Å, if there are any. PET-MAD relaxed 480 starts of that atom, on the face and under it, and found 86 minima that leave the other atoms on their sites. DFT relaxed the lowest few of each zone, and also started in up to three shallow holes where PET-MAD has no minimum. A zone's state is the lowest that ended there. Any structure in which whole planes of the film had slid was set aside, even if lower, since these values are for the unfaulted film. PET-MAD then tried 96 bands between near minima, and 48 pushes of the atom. A top is the highest saddle that DFT converged on the lowest route that was found between two states, and was followed down on both sides. A route may begin at any site on the face whose depth is less than −0.8 Å, since moves along the face are taken to be easier. A lower state or route may exist, and a hop this near the face needn't have the bulk's barrier.", "known_errors": ["Our check against measurements, mostly quoted ones, had only lone atoms in pure metals, with no halogen and only two on a lattice site. It added the interstitials' zero-point energies. For the deepest H's energy against the enthalpy of solution in the bulk, in 14 cases (H), rev-vdW-DF2 was off by a mean 0.11 eV (24% of their mean size), and by 21% in the changes between them, which met our mark. The first figure is 42% in RPBE, 52% in BEEF-vdW and 23% in r²SCAN+rVV10. For the face's state against the deepest, beside the enthalpy of segregation, in 15 cases (C, S, Si and H), rev-vdW-DF2 was off by a mean 0.29 eV (23% of their mean size), and by 56% in the changes between them, which missed our mark. The first figure is 25% in RPBE, 25% in BEEF-vdW and 30% in r²SCAN+rVV10. Those on a lattice site were off by 0.70 eV (50%) and 0.75 eV (79%), against measurements that we had marked beforehand as weak.", "For the barriers against measured ones, most of which are of diffusion in the bulk and were set beside the inner hop's, in 15 cases (C, H, N and O), rev-vdW-DF2 was off by a mean 0.24 eV (18% of their mean size), and by 34% in the changes between them, which missed our mark. The first figure is 17% in RPBE, 19% in BEEF-vdW and 19% in r²SCAN+rVV10.", "In random samples, the differences between a case's states and tops moved by a mean 0.01 eV (1% of their mean size) and at most 0.10 eV, in 174 cases, with two more k-points each way in rev-vdW-DF2. Lone atoms' formation energies then moved by a mean 0.01 eV (1% of their mean size) and at most 0.14 eV, in 171 cases. The Bader charges' grid wasn't tested.", "Our DFT code, a second code with its own datasets, differed on the energies between states and tops by a mean 0.02 eV (1% of their mean size) and at most 0.14 eV, in 122 cases, and in r²SCAN+rVV10 by a mean 0.02 eV (1% of their mean size) and at most 0.15 eV, in 122 cases. It didn't repeat the formation energies.", "On lattice sites, a larger slab moved those differences in rev-vdW-DF2 by a mean 0.11 eV (13% of their mean size) and at most 0.53 eV, in 18 cases, and the formation energies by a mean 0.09 eV (5% of their mean size) and at most 0.59 eV, in 20 cases.", "Between the atoms, a larger slab moved those differences in rev-vdW-DF2 by a mean 0.08 eV (4% of their mean size) and at most 0.37 eV, in 9 cases, and the formation energies by a mean 0.05 eV (4% of their mean size) and at most 0.20 eV, in 9 cases.", "With three times the starts, on the same potential, 1 of 119 states and 1 of 15 tops were new or over 0.05 eV lower."], "states": {"on the face": {"mean_formation_energy_eV": {"from": "½ H2, in the gas", "rev-vdW-DF2": -0.58, "RPBE": -0.43, "BEEF-vdW": -0.38, "r²SCAN+rVV10": -0.68, "range": "0.30 eV, 58% of their mean size", "signs": "agree"}, "in_rev-vdW-DF2": {"depth_Å": -1.22, "height_over_the_clean_face's_outermost_atoms_Å": 0.31, "nearest_neighbours_Å": {"Ir": [1.77, 1.8]}, "nearest_other_guest_Å": 2.27, "bader_charge_e": -0.07, "largest_move_of_a_film_atom_Å": 0.08, "strain_energy_of_the_film_without_its_guests_on_the_structures_mesh_eV": 0.23, "wavenumbers_cm-1": "612 929 1449", "it_and_its_neighbours_Å": "H 0.00 0.00 0.31; Ir -1.36 1.12 0.07; Ir 0.43 -0.34 -1.41; H -3.45 -4.23 0.32; H 1.74 2.12 0.32; H 2.61 -0.34 0.87; H -2.10 -0.04 1.24; H 0.88 -2.47 0.87; H -0.34 2.05 1.23; H -3.79 -2.18 1.23; H -1.72 -2.10 0.31; H -2.59 3.87 0.87; H 1.39 4.16 1.23"}}, "shallow": {"energy_over_that_on_the_face_eV": {"rev-vdW-DF2": 1.33, "RPBE": 1.24, "BEEF-vdW": 1.24, "r²SCAN+rVV10": 1.41, "range": "0.17 eV, 13% of their mean size", "signs": "agree"}, "in_rev-vdW-DF2": {"depth_Å": 0.7, "height_over_the_clean_face's_outermost_atoms_Å": -1.76, "nearest_neighbours_Å": {"Ir": [1.78, 1.78, 1.8]}, "nearest_other_guest_Å": 2.82, "bader_charge_e": -0.04, "largest_move_of_a_film_atom_Å": 0.17, "strain_energy_of_the_film_without_its_guests_on_the_structures_mesh_eV": 0.47, "wavenumbers_cm-1": "689 1053 1108", "it_and_its_neighbours_Å": "H 0.00 0.00 -1.76; Ir 0.11 1.73 -1.38; Ir 1.00 -0.86 -0.55; Ir -1.68 -0.52 -1.37; H -3.76 -2.28 0.33; H 1.47 4.10 0.32; H 2.27 1.62 0.88; H -2.30 1.86 1.22; H 0.58 -0.51 0.95; H -0.55 3.89 1.20; H -4.11 -0.21 1.24; H -2.05 -0.17 0.33; H -1.18 -2.64 0.89; H 2.83 -2.35 1.24"}}, "deep": {"energy_over_that_on_the_face_eV": {"rev-vdW-DF2": 1.48, "RPBE": 1.4, "BEEF-vdW": 1.39, "r²SCAN+rVV10": 1.57, "range": "0.18 eV, 12% of their mean size", "signs": "agree"}, "in_rev-vdW-DF2": {"depth_Å": 3.01, "height_over_the_clean_face's_outermost_atoms_Å": -3.6, "nearest_neighbours_Å": {"Ir": [1.87, 1.9, 1.9, 2.08, 2.09, 2.1]}, "nearest_other_guest_Å": 4.77, "bader_charge_e": 0.0, "largest_move_of_a_film_atom_Å": 0.11, "strain_energy_of_the_film_without_its_guests_on_the_structures_mesh_eV": 0.4, "wavenumbers_cm-1": "477 527 605", "it_and_its_neighbours_Å": "H 0.00 0.00 -3.60; Ir 0.95 -0.76 -2.18; Ir -1.75 -0.38 -2.97; Ir 0.02 1.80 -2.98; Ir 0.04 -1.81 -4.61; Ir 1.80 0.34 -4.62; Ir -0.83 0.71 -5.40; H 1.35 -2.88 0.34; H -2.06 3.50 0.33; H -1.26 1.02 0.89; H 2.84 1.25 1.23; H -2.97 -1.08 0.88; H -4.09 3.32 1.22; H 1.01 -0.81 1.25; H 3.09 -0.76 0.32; H 3.95 -3.24 0.89; H -0.72 -2.93 1.26"}}}, "barriers": {"rates": "By transition-state theory for one atom, at kT/h over the highest in free energy of the top and the two states, with no tunnelling or count of equivalent paths. Only that atom vibrates, harmonically and as in rev-vdW-DF2, with modes under 50 cm⁻¹ raised to that. At a top it has the two modes across its own motion.", "°C": [200, 300, 400], "from the face to the shallow state": {"route": "PET-MAD had only a detour, so DFT searched from the straight line between the buried state and a near site on the face.", "inward": {"barrier_eV": {"rev-vdW-DF2": 1.35, "RPBE": 1.25, "BEEF-vdW": 1.25, "r²SCAN+rVV10": 1.41, "range": "0.16 eV, 12% of their mean size"}, "rev-vdW-DF2_zero_point_change_to_the_top_eV": 0.01, "rev-vdW-DF2_prefactor_at_300_°C_per_s": "8.6e+12", "log10_rate_constant_per_s": {"rev-vdW-DF2": [-1.6, 1.0, 2.8], "RPBE": [-0.5, 1.8, 3.5], "BEEF-vdW": [-0.5, 1.9, 3.5], "r²SCAN+rVV10": [-2.2, 0.5, 2.4], "range": [1.7, 1.4, 1.1]}}, "outward": {"barrier_eV": {"rev-vdW-DF2": 0.02, "RPBE": 0.01, "BEEF-vdW": 0.01, "r²SCAN+rVV10": 0.0, "range": "0.02 eV, of values near zero"}, "rev-vdW-DF2_zero_point_change_to_the_top_eV": 0.02, "rev-vdW-DF2_prefactor_at_300_°C_per_s": "8.9e+12", "log10_rate_constant_per_s": {"rev-vdW-DF2": [12.5, 12.6, 12.7], "RPBE": [12.6, 12.7, 12.8], "BEEF-vdW": [12.6, 12.7, 12.8], "r²SCAN+rVV10": [12.7, 12.8, 12.9], "range": [0.2, 0.2, 0.2]}}, "top_in_rev-vdW-DF2": {"depth_Å": 0.35, "height_over_the_clean_face's_outermost_atoms_Å": -1.42, "nearest_neighbours_Å": {"Ir": [1.72, 1.72, 1.72]}, "nearest_other_guest_Å": 2.58, "bader_charge_e": -0.1, "largest_move_of_a_film_atom_Å": 0.19, "strain_energy_of_the_film_without_its_guests_on_the_structures_mesh_eV": 0.6, "wavenumbers_cm-1": "1568 1613", "it_and_its_neighbours_Å": "H 0.00 0.00 -1.42; Ir 1.12 -0.96 -0.55; Ir 0.22 1.70 -1.41; Ir -1.61 -0.60 -1.39; H -3.66 -2.36 0.33; H 1.58 4.02 0.32; H 2.37 1.55 0.88; H -2.19 1.78 1.21; H 0.74 -0.63 0.97; H -0.45 3.81 1.20; H -4.01 -0.28 1.25; H -1.98 -0.26 0.33; H -1.08 -2.72 0.89; H 2.94 -2.44 1.23"}, "minima_on_its_two_sides_in_rev-vdW-DF2": {"outer": {"is": "on the face", "depth_Å": -1.18, "eV_against_the_top_on_the_structures_mesh": -1.01}, "inner": {"is": "shallow", "depth_Å": 0.69, "eV_against_the_top_on_the_structures_mesh": -0.02}}}, "from the shallow state to the deep state": {"route": "PET-MAD's route has 2 saddles, of which DFT tried the highest 2. DFT tried the tops of 3 routes.", "inward": {"no_single_barrier_or_rate": "In rev-vdW-DF2 on the structures' mesh, the route passes a minimum 1.03 eV under this state, at a depth of -1.3 Å, from which it has to climb 1.40 eV. That minimum would hold the atom, and the top's height wouldn't give the time that this way takes.", "top_over_this_state_eV": {"rev-vdW-DF2": 0.37, "RPBE": 0.36, "BEEF-vdW": 0.35, "r²SCAN+rVV10": 0.37, "range": "0.02 eV, 6% of their mean size"}}, "outward": {"no_single_barrier_or_rate": "In rev-vdW-DF2 on the structures' mesh, the route passes a minimum 1.17 eV under this state, at a depth of -1.3 Å, from which it has to climb 1.03 eV. That minimum would hold the atom, and the top's height wouldn't give the time that this way takes.", "top_over_this_state_eV": {"rev-vdW-DF2": 0.23, "RPBE": 0.2, "BEEF-vdW": 0.2, "r²SCAN+rVV10": 0.2, "range": "0.03 eV, 14% of their mean size"}}, "top_in_rev-vdW-DF2": {"depth_Å": 2.13, "height_over_the_clean_face's_outermost_atoms_Å": -2.75, "nearest_neighbours_Å": {"Ir": [1.71, 1.71, 1.72]}, "nearest_other_guest_Å": 3.85, "bader_charge_e": -0.11, "largest_move_of_a_film_atom_Å": 0.15, "strain_energy_of_the_film_without_its_guests_on_the_structures_mesh_eV": 0.67, "wavenumbers_cm-1": "1618 1657", "it_and_its_neighbours_Å": "H 0.00 0.00 -2.75; Ir 0.28 1.67 -3.03; Ir -1.58 -0.62 -3.01; Ir 1.25 -1.03 -2.18; H 1.61 -3.09 0.34; H -1.82 3.28 0.33; H -1.00 0.81 0.88; H 3.09 1.04 1.23; H -2.71 -1.28 0.88; H -3.84 3.11 1.22; H 1.26 -1.02 1.25; H 3.35 -0.98 0.32; H 4.22 -3.44 0.90; H -0.47 -3.16 1.26"}, "minima_on_its_two_sides_in_rev-vdW-DF2": {"outer": {"is": "shallow", "depth_Å": 1.69, "eV_against_the_top_on_the_structures_mesh": -0.16}, "inner": {"is": "deep", "depth_Å": 3.0, "eV_against_the_top_on_the_structures_mesh": -0.23}}}}, "doubts": ["Some of these results are doubtful; see the notes after them."], "notes_on_the_results": {"doubts": ["The top before the shallow state isn't on PET-MAD's lowest route, which gave none in DFT, so it may be too high. Its highest saddle lay under one of the two states."]}, "run_times": ["rev-vdW-DF2 single points on a crystal at several volumes in VASP (1 atoms): 359 s on 16 vCPUs (AMD EPYC).", "RPBE single points on a crystal at several volumes in VASP (1 atoms): 35 s on 16 vCPUs (AMD EPYC).", "BEEF-vdW single points on a crystal at several volumes in VASP (1 atoms): 226 s on 16 vCPUs (Intel Xeon).", "r²SCAN+rVV10 single points on a crystal at several volumes in VASP (1 atoms): 80 s on 16 vCPUs (AMD EPYC).", "a search with the learned potential PET-MAD, 8 runs (56 to 67 atoms): 26 to 6,041 s each on 16 vCPUs (AMD EPYC, Intel Xeon).", "rev-vdW-DF2 relaxation of a slab in VASP, with the learned potential PET-MAD choosing the steps, 22 runs (56 to 67 atoms): 776 to 2,584 s each on 16 vCPUs (AMD EPYC, Intel Xeon).", "rev-vdW-DF2 single point on a slab in VASP, with Bader's charges by critic2, 10 runs (56 to 67 atoms): 518 to 785 s each on 16 vCPUs (AMD EPYC, Intel Xeon).", "RPBE, BEEF-vdW and r²SCAN+rVV10 single points on a slab in VASP, 6 runs (56 to 67 atoms): 2,291 to 3,639 s each on 16 vCPUs (AMD EPYC, Intel Xeon).", "rev-vdW-DF2 test for spin in VASP (56 atoms): 1,859 s on 16 vCPUs (AMD EPYC).", "rev-vdW-DF2 test for spin, force constants of a guest, and single point without it in VASP, 5 runs (67 atoms): 2,781 to 3,552 s each on 16 vCPUs (AMD EPYC).", "rev-vdW-DF2 search for a saddle in VASP, with the learned potential PET-MAD choosing the steps, 9 runs (67 atoms): 1,639 to 2,584 s each on 16 vCPUs (AMD EPYC, Intel Xeon).", "rev-vdW-DF2 relaxations from a saddle's two sides in VASP, with the learned potential PET-MAD choosing the steps, 3 runs (67 atoms): 1,721 to 2,426 s each on 16 vCPUs (AMD EPYC).", "rev-vdW-DF2 band between two minima in VASP, with the learned potential PET-MAD choosing the steps, 2 runs (67 atoms): 4,708 to 10,201 s each on 32 vCPUs (AMD EPYC, Intel Xeon).", "rev-vdW-DF2 relaxation of a molecule, and its single points in four functionals, in VASP (2 atoms): 132 s on 16 vCPUs (AMD EPYC)."]}